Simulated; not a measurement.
{"formula": "ZrSnTe", "space_group": "I4/mmm", "property": "electric field gradients and quadrupole couplings", "method": {"name": "r²SCAN", "program": "dft", "known_error": "In our tests on 74 crystals, 83 quadrupole couplings of various elements lay typically 10% from the measured ones, and within 25% four times in five, though small ones can be far off."}, "notes": ["The gradients are for atoms at rest. Vzz is the tensor's principal value of largest size. A coupling is the size of eQVzz/h, for the isotope's tabulated quadrupole moment Q (Stone, IAEA, INDC(NDS)-0833, 2021).", "Spin–orbit coupling is left out, which can move the gradients at and beside Sn and Te. In our tests it moved some heavy elements' by next to nothing, and Bi's in Bi₂Se₃ by over half."], "caution": "Some of these results are doubtful; see the notes after them.", "structure": {"cell": {"a": 4.105, "c": 17.534}, "sites": [["Zr", "4e", 0, 0, 0.1328], ["Sn", "4c", 0, 0.5, 0], ["Te", "4e", 0, 0, 0.3088]], "relaxed_in": "r²SCAN", "starting_structure": "a calculated one from the Alexandria database"}, "values": {"sites": {"Zr": {"Vzz_1e21_V_per_m2": -3.43, "asymmetry": 0.0, "Vzz_axis": "along c (towards a neighbouring Te)", "isotope": "91Zr", "quadrupole_coupling_size_MHz": 14.6, "highest_NQR_line_MHz": 4.38}, "Sn": {"Vzz_1e21_V_per_m2": -18.2, "asymmetry": 0.41}, "Te": {"Vzz_1e21_V_per_m2": -3.05, "asymmetry": 0.0}}}, "ground_state": {"method": "r²SCAN", "program": "dft", "energy_above_hull_meV_per_atom": 93, "magnetic_order": "none"}, "notes_on_the_results": {"notes": ["At Sn and Te, a coarser mesh of k-points may change the gradient by up to a quarter, or by 0.04 × 10²¹ V/m² where it is small.", "The remaining notes are on the crystal's structure and ground state.", "The crystal lies 93 meV per atom above another structure of this formula, one from the Materials Project in space group P4/nmm."]}, "run_times": {"this_property": ["r²SCAN single point with electric field gradients (6 atoms, 2,700 k-points): 18 s on 16 vCPUs (AMD EPYC).", "r²SCAN single point with electric field gradients (6 atoms, 1,600 k-points): 15 s on 4 vCPUs (AMD EPYC).", "Together these used 5.8 vCPU-minutes."]}}